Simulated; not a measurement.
{"formula": "Ba2Gd2O5", "space_group": "P4mm", "property": "magnetic ground state among collinear orders", "method": {"name": "r²SCAN", "program": "dft", "known_error": "On compounds whose moments are Gd's in our tests, it told rightly whether a magnet has a net moment or is an antiferromagnet in 74 of 88, and gave a net moment to 14 of the 68 antiferromagnets. Its competing phases and elements may have used one too. Put on one zero, their energies agreed within 0.13 meV per atom in nine of ten, but about one magnetic run in fifty ended in another state."}, "notes": ["The moments are spins alone, and a site's is that within a sphere whose radius is about 0.4 of its atom's shortest bond.", "A label such as Gd1 counts that element's sites, in the structure's order.", "The gap in r²SCAN is typically 20 to 30% too narrow, by our tests."], "caution": "Some of these results are doubtful; see the notes after them.", "values": {"magnetic_order": "antiferromagnetic", "kind_of_order_is_decided_in_this_method": true, "net_moment_μB_per_formula_unit": 0.0, "site_moments_μB": {"Gd1": [6.78, -6.78], "Gd2": [6.8, -6.8]}, "list_of_orders": [{"order": "the ground state's order (spins opposed in all of the Gd1–Gd2 pairs at 4.28 Å, all at 4.31 Å, all of the Gd1–Gd1 pairs at 4.45 Å and all of the Gd2–Gd2 pairs at 4.45 Å)", "energy_meV_per_magnetic_atom": -1.6}, {"order": "spins opposed in none of the Gd1–Gd2 pairs at 4.28 Å, all at 4.31 Å, all of the Gd1–Gd1 pairs at 4.45 Å and all of the Gd2–Gd2 pairs at 4.45 Å", "energy_meV_per_magnetic_atom": -1.6}, {"order": "spins opposed in all of the Gd1–Gd2 pairs at 4.28 Å, all at 4.31 Å, half of the Gd1–Gd1 pairs at 4.45 Å and half of the Gd2–Gd2 pairs at 4.45 Å", "energy_meV_per_magnetic_atom": -1.4}, {"order": "parallel spins", "energy_meV_per_magnetic_atom": 0}]}, "structure": {"cell": {"a": 4.452, "c": 8.591}, "sites": [["Ba", "1a", 0, 0, 0], ["Ba", "1a", 0, 0, 0.4594], ["Gd", "1b", 0.5, 0.5, 0.1974], ["Gd", "1b", 0.5, 0.5, 0.6958], ["O", "1b", 0.5, 0.5, 0.9467], ["O", "2c", 0.5, 0, 0.2131], ["O", "2c", 0.5, 0, 0.6284]], "relaxed_in": "r²SCAN", "starting_structure": "a calculated one from the Alexandria database"}, "ground_state": {"method": "r²SCAN", "program": "dft", "energy_above_hull_meV_per_atom": 105}, "notes_on_the_results": {"notes": ["By their coarse meshes of k-points, the list's energies can be several meV off.", "Another structure of this formula, one built by analogy in space group Pbam, lies 55 meV per atom below the crystal.", "Spins are opposed in all of the Gd1–Gd2 pairs at 4.28 Å and in all at 4.31 Å. The spins form alternating (112) layers, 2.5 Å apart. The pairs that O bridges at over 140° are Gd–O–Gd at 4.31 Å (180°) and 4.45 Å (151 to 173°), all opposed.", "This is the lowest state found from 12 collinear starts. The list's distances and energies, per Gd, are from rougher runs with fewer k-points, on the structure relaxed from parallel spins. With the full k-points, and relaxed only where that promised a gain, this state lies 1.7 meV per Gd below parallel spins. Relaxing this order promised next to no gain, so its structure is the one to which the parallel start relaxed. The list leaves out further states, from −1.3 up."]}}